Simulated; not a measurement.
{"property": "capture of carriers at a defect's level", "host": "monoclinic ZrO₂", "formula": "ZrO2", "space_group": "P2_1/c", "defect": "Os on a site of Zr", "symbol": "Os_Zr", "level": "(0/-1)", "series": ["Capture at the levels of Os_Zr in monoclinic ZrO₂", "Capture at the (0/-1) level of Os_Zr in monoclinic ZrO₂, alone and with a neighbouring defect", "Capture at the (0/-1) level of defects on a site of Zr in monoclinic ZrO₂", "Capture at the (0/-1) level of Os on a cation's site, in several hosts"], "method": "Every value is calculated by DFT, and not measured, in our plane-wave PAW DFT code. Each is under its method's name: the screened hybrid HSE06; DD-r²SCAN, which is r²SCAN with a share of 1/ε∞ = 0.206 of unscreened exact exchange; the middle-range hybrid HISS; or plain r²SCAN, whose gap is too narrow. The cell has 144 sites, on r²SCAN's lattice, with one mean-value k-point and smooth cutoffs centred on 510 eV (HSE06 and HISS) and 540 eV (DD-r²SCAN and r²SCAN). Each charge's start came from a search of many sites, shapes and spins in r²SCAN and HSE06. HSE06 relaxed those starts. To find two states that a downhill path joins, one charge's structure is then given the other charge and relaxed. Each method relaxed both states at those spins, and followed each along the line through the minima, with closed shells kept unpolarised. Lower electronic states were searched for at both minima's structures, and not at the other points. The points take a looser SCF tolerance than the default, which moved a test's energy by under 0.2 meV. Where the carrier leaves its orbital on the defect, the difference of the two curves is extended as a straight line. Levels have Kumagai and Oba's correction (Phys. Rev. B 89, 195205), and count from that method's own band edges. The ions beyond the cell are added, as a second vibration that a point charge displaces, to the relaxation energies, Huang–Rhys factors, light, barriers and cross-sections. Cross-sections follow Alkauskas, Yan and Van de Walle (Phys. Rev. B 90, 075202), on each method's anharmonic curves. All take HSE06's electron–phonon coupling with the bands within 26 meV of the edge, uncorrected for the cell's charge, and a point charge's Sommerfeld factor at HSE06's harmonic mean mass. That analysis is by our own code. There is no spin–orbit coupling, dispersion term, vibrational entropy or narrowing of the gap by vibrations.", "lab_check": {"result": "This kind missed most of the marks that were set before it was compared with measurements. Only its levels passed. The figures are HSE06's, mostly for Si, Ge and GaN, and no gate oxide or silicon nitride was checked.", "levels": "Passed in HSE06 and DD-r²SCAN, and missed in the other two. 55 of 57 were found, and missed by 0.13 eV on average (10% of the gap), and by up to 0.67. DD-r²SCAN's missed by 0.13, HISS's by 0.18 and r²SCAN's by 0.28. Differences within a host missed by 0.14 eV, which is 90% of their mean size, though those over 0.2 eV had the right sign in 93% of pairs. The only three in oxides (Ga₂O₃ and ZnO) were all about 0.4 eV too shallow (34 to 71% of their depth). HSE06's gaps of GaN and AlN are 8% too narrow, and the other hybrids' 5 to 16% too wide. Oxides' gaps may be further off.", "relaxation_energies": "Missed. 20 were too large by 0.17 eV on average (53% of the measured mean), as an offset and not a factor, and the other hybrids' were larger still. In GaN about 0.07 eV of that comes from how the measured ones are defined. Changes within a host were good to 28%, and those over 0.1 eV had the right sign in 96% of pairs. Ten phonon energies were 37% too low, largely as they leave out the ions beyond the cell.", "light": "Missed. All 16 energies were too low, by 0.45 eV on average (17%; DD-r²SCAN's missed by 12% and HISS's by 11%) and by up to 1.3 in ZnO, though changes over 0.2 eV within a host all had the right sign. Ten widths in GaN were within 11% on average, but their order was unreliable.", "cross_sections": "Missed badly. 30 of 44 got a value. The 16 that release under three times their relaxation energy were off by a median factor of 10, and by up to 10⁵. The other 14 were off by a median factor of about 6,000, and by up to 10¹⁰ or more, nearly all too low, as were all 7 at attractive centres.", "barriers": "Missed. The cross-sections' own had a value for only 11, which missed by 0.02 eV on average, or as much as their size. Of the 16 classical barriers on the curves, 8 were under 0.1 eV, and the rest were 0.12 to 2.3 eV. So a high barrier or a small cross-section here doesn't show that the real capture is slow."}, "known_error": "A random sample, of 69 levels of 25 defects, was repeated in HSE06 in a cell about twice as large, at one k-point. In gaps over 2 eV the levels moved by 0.3% of the gap on average, the relaxation energies by 1.5% of their mean and the barriers by 5% of theirs. In narrower gaps those were 1.3%, 7% and 27%, the last mostly in a few cases. Cross-sections typically moved under twofold, but at worst by over 10⁵ (in Ge). By the later, fuller set of those repeats, about one in nine distances between the minima, and one in seven Huang–Rhys factors, moved by 10% or more. Searching 26 crossings in all coordinates changed their barriers by about 20% of their mean, and lowered 5 by over 0.1 eV. In a small cell, VASP's HSE06 repeated 172 sums of the two relaxation energies to 0.3% of their mean in the wider gaps, and to 0.5% in the narrower. In one more it ended in another electronic state, and was 55% higher. A barrier that rests on an extended curve is rough. Searching 47 defects again, with three times the random moves, found a state that was over 0.1 eV lower at 5 of their 154 stable charges (3%), all in oxides.", "definitions": "Q is the mass-weighted distance along the straight line from the higher charge's minimum (x = 0) to the lower's (x = 1). A charge's relaxation energy is its energy at the other's structure above its own minimum. Its phonon energy is from the cell's curvature along Q about that minimum, and its Huang–Rhys factor counts the phonons in its relaxation. A barrier on the curves is the least classical energy at which the two states meet, with the carrier at its band's edge. Tunnelling or a crossing off the line can make a real activation energy far lower, and a repulsive centre's field adds to it. Marcus's is (released − λ)²/4λ, for the mean relaxation energy λ, where the two are within twofold. A capture is inverted if it releases more than the final charge's relaxation energy. Light's energies are vertical ones, between the level and that band's edge. They're given where they lie in the gap and both charges keep the carrier on the defect, and don't show that it glows. A width is at half height, for a Gaussian. It takes one vibration along the line for all those in the cell, and so is narrower than they would give wherever soft and stiff ones both take part. A cross-section is for direct capture by many phonons alone, into one final structure, and is the coefficient over √(3kT/m), with the density-of-states mass. It leaves out capture through excited or hydrogen-like states, other vibrations, Auger capture and light, so a real one can be far larger. The carrier is taken to be in its band, though many oxides trap holes by themselves. A host's atom between the sites, with an empty site beside it, has sometimes just swung aside by about 1 Å, with its bonds whole. A small v is a vacancy.", "notes_with_values_in_HSE06_unless_they_name_another_method": ["In this host HSE06 traps a hole with no defect, about 0.18 eV from its band's edge. So a defect binds one only by as much as its level is deeper than that."], "band_gap_eV": {"HSE06": 5.29, "DD-r²SCAN": 6.01, "HISS": 6.14, "r²SCAN": 4.15}, "level_above_valence_band_eV": {"HSE06": 3.56, "DD-r²SCAN": 3.93, "HISS": 4.09, "r²SCAN": 2.88}, "distance_between_the_minima_u½Å": {"HSE06": 1.48, "DD-r²SCAN": 1.51, "HISS": 1.47, "r²SCAN": 1.41}, "longest_move_of_an_atom_Å": {"HSE06": 0.15, "DD-r²SCAN": 0.15, "HISS": 0.15, "r²SCAN": 0.14}, "part_of_each_relaxation_energy_from_ions_beyond_the_cell_eV": 0.27, "states": [{"charge": 0, "net_spin_μB": 2, "structure_in_HSE06": "One Os lies on a 7-fold site of Zr, with 6 O at 1.91 to 2.15 Å.", "relaxation_energy_eV": {"HSE06": 0.84, "DD-r²SCAN": 0.88, "HISS": 0.93, "r²SCAN": 0.74}, "phonon_energy_meV": {"HSE06": 48, "DD-r²SCAN": 49, "HISS": 52, "r²SCAN": 46}, "Huang_Rhys_factor": {"HSE06": 15.0, "DD-r²SCAN": 16.0, "HISS": 16.0, "r²SCAN": 13.0}}, {"charge": -1, "net_spin_μB": 1, "structure_in_HSE06": "One Os lies on a 7-fold site of Zr, with 6 O at 2.00 to 2.21 Å.", "relaxation_energy_eV": {"HSE06": 0.84, "DD-r²SCAN": 0.88, "HISS": 0.93, "r²SCAN": 0.73}, "phonon_energy_meV": {"HSE06": 46, "DD-r²SCAN": 47, "HISS": 50, "r²SCAN": 44}, "Huang_Rhys_factor": {"HSE06": 15.0, "DD-r²SCAN": 16.0, "HISS": 16.0, "r²SCAN": 13.0}}], "electron_capture": {"reaction": "Os_Zr(0) + e⁻ → Os_Zr(-1)", "centre": "neutral", "energy_released_eV": {"HSE06": 1.73, "DD-r²SCAN": 2.08, "HISS": 2.05, "r²SCAN": 1.27}, "Marcus's_barrier_eV": {"HSE06": 0.24, "DD-r²SCAN": 0.41, "HISS": 0.33, "r²SCAN": 0.1}, "emitted_light_eV": {"HSE06": 0.89, "DD-r²SCAN": 1.2, "HISS": 1.11, "r²SCAN": 0.55}, "its_width_at_0_K_eV": {"HSE06": 0.52, "DD-r²SCAN": 0.53, "HISS": 0.56}, "absorbed_light_that_frees_the_carrier_eV": {"HSE06": 2.57, "DD-r²SCAN": 2.96, "HISS": 2.98, "r²SCAN": 2.02}, "doubts_on_the_cross_section": "With the coupling at Os_Zr(0) instead, HSE06 gives 1.8e-17 cm².", "direct_multiphonon_cross_section_at_300_K_cm²": {"HSE06": 2.9e-16, "DD-r²SCAN": 1e-17, "HISS": 5e-17, "r²SCAN": 4.9e-15}, "its_range_among_the_hybrids_in_decades": 1.5, "in_HSE06": {"coupling_eV_per_u½Å": 0.072, "coupling_taken_at": "Os_Zr(-1)", "Sommerfeld_factor_at_300_K": 1.0, "coefficient_at_300_K_cm³_per_s": 2e-09, "cross_section_cm²": {"150 K": 2.2e-16, "450 K": 5.2e-16}, "its_activation_energy_near_300_K_eV": 0.03}}, "hole_capture": {"reaction": "Os_Zr(-1) + h⁺ → Os_Zr(0)", "centre": "attractive", "energy_released_eV": {"HSE06": 3.56, "DD-r²SCAN": 3.93, "HISS": 4.09, "r²SCAN": 2.88}, "barrier_rests_on_an_extended_curve_in": "HSE06, DD-r²SCAN, HISS and r²SCAN", "barrier_on_the_curves_eV": {"DD-r²SCAN": "over 2.5", "HISS": "over 2.5"}, "Marcus's_barrier_eV": {"HSE06": 2.21, "DD-r²SCAN": "over 2.5", "HISS": "over 2.5", "r²SCAN": 1.56}, "emitted_light_eV": {"HSE06": 2.72, "DD-r²SCAN": 3.05, "HISS": 3.16, "r²SCAN": 2.14}, "its_width_at_0_K_eV": {"HSE06": 0.51, "DD-r²SCAN": 0.52, "HISS": 0.54, "r²SCAN": 0.48}, "absorbed_light_that_frees_the_carrier_eV": {"HSE06": 4.39, "DD-r²SCAN": 4.81, "HISS": 5.02, "r²SCAN": 3.61}, "doubts_on_the_cross_section": "In HSE06 the capture releases over three times its relaxation energy, where one vibration gives far too little, and other routes usually take over. An attractive centre often captures much faster through its hydrogen-like states.", "direct_multiphonon_cross_section_at_300_K_cm²": {"HSE06": "under 1e-24", "DD-r²SCAN": "under 1e-24", "HISS": "under 1e-24", "r²SCAN": "under 1e-24"}, "in_HSE06": {"coupling_eV_per_u½Å": 0.0037, "coupling_taken_at": "Os_Zr(0)", "Sommerfeld_factor_at_300_K": 13.0}}, "agreement_between_methods": {"the_level_lies": {"in the gap's upper half": "HSE06, DD-r²SCAN, HISS and r²SCAN"}, "the_lower_barrier_on_the_curves_is": {"the electron's": "HSE06, DD-r²SCAN, HISS and r²SCAN"}, "the_electron's_capture_is": {"inverted": "HSE06, DD-r²SCAN, HISS and r²SCAN"}, "the_hole's_capture_is": {"inverted": "HSE06, DD-r²SCAN, HISS and r²SCAN"}, "range_of_λ_among_the_hybrids_as_percent_of_its_mean": 11}, "atoms_in_HSE06": {"orbital_that_takes_the_carrier": "By Löwdin's projections at x = 0.5 and one k-point, which can make like atoms differ, it has 74% on Os1 (mostly d), and 1% on the half of the atoms that is furthest from the defect.", "bonds_and_near_distances_that_change_most_Å_from_0_to_-1": ["O4–Os1 2.052 → 2.161", "Zr1–O4 2.316 → 2.219", "O1–Os1 1.913 → 2.005", "O6–Zr3 2.378 → 2.293", "Zr2–O3 2.111 → 2.035", "O3–Os1 2.044 → 2.119"], "columns": "atom | place at x = 0, in Å from the defect's middle | move to x = 1, in Å | moments at x = 0 and 1, in μB | Bader charges likewise", "nearest_atoms": ["Os1 | 0.00 0.00 0.00 | 0.04 -0.01 0.01 | 1.52 0.82 | 2.09 1.68", "O1 | -1.61 1.03 -0.08 | -0.06 0.00 0.00 | 0.14 0.04 | -1.21 -1.25", "O2 | -0.75 -0.83 -1.66 | 0.03 0.01 -0.01 | 0.02 0.03 | -1.24 -1.25", "O3 | -1.01 -1.52 0.92 | -0.06 -0.04 0.03 | 0.05 0.00 | -1.25 -1.27", "O4 | 1.56 -1.16 -0.67 | 0.11 -0.05 -0.08 | 0.08 0.02 | -1.31 -1.33", "O5 | 1.12 1.44 -1.00 | 0.04 0.04 -0.01 | 0.02 0.00 | -1.31 -1.32", "O6 | 0.74 1.25 1.59 | 0.01 0.07 0.05 | 0.03 0.01 | -1.32 -1.33", "Zr1 | 2.75 0.33 -1.98 | -0.02 -0.01 0.01 | 0.01 0.00 | 2.73 2.73", "Zr2 | -2.75 -2.68 0.64 | 0.01 0.01 0.02 | 0.01 0.00 | 2.73 2.71", "Zr3 | -0.36 2.92 2.86 | 0.01 -0.01 -0.01 | 0.00 0.00 | 2.73 2.73"]}, "curves_in_HSE06": {"columns": "x | Q in u½Å | the cell's energy in eV above its own minimum, of Os_Zr(0) | of Os_Zr(-1). Brackets mark a point that the curve leaves out, as one charge's electrons are changing their state there or before it, and a dash one that wasn't obtained.", "points": ["-1.95 | -2.88 | 2.611 | –", "-1.45 | -2.15 | 1.411 | (3.158)", "-0.97 | -1.44 | 0.612 | 2.210", "-0.49 | -0.72 | 0.148 | 1.254", "0.00 | 0.00 | 0.000 | 0.567", "0.25 | 0.37 | 0.037 | 0.319", "0.50 | 0.74 | 0.147 | 0.142", "0.75 | 1.11 | 0.325 | 0.035", "1.00 | 1.48 | 0.566 | 0.000", "1.50 | 2.22 | (1.205) | 0.140", "2.03 | 3.01 | (2.176) | 0.600", "2.57 | 3.81 | – | 1.400", "3.14 | 4.66 | – | 2.600"]}, "host_crystal": {"primitive_cell_Å": ["5.1534 0.0000 -0.0098", "0.0000 5.2249 0.0000", "-0.8617 0.0000 5.2606"], "supercell_matrix": [[-1, -2, -1], [1, -2, 1], [-2, 1, 1]], "nearest_image_Å": 12.5, "means_over_directions_in_r²SCAN": {"optical_permittivity": 4.86, "static_permittivity": 20.1, "mean_longitudinal_optical_phonon_meV": 87}, "masses_of_one_band_and_valley_in_HSE06": {"electron": {"density_of_states": 3.1, "harmonic_mean": 1.4}, "hole": {"density_of_states": 3.3, "harmonic_mean": 2.6}}}, "run_times": ["HSE06 relaxation and search for lower electronic states in our DFT code, 3 runs (144 atoms): 33 to 51 s each on one H100.", "HSE06 in our DFT code: both charges' relaxations, the points of both curves, and the searches for lower electronic states (144 atoms): 314 s on one H100.", "HSE06 relaxation of the perfect supercell, and band edges in the primitive cell, in our DFT code (144 atoms): 16 s on one H200.", "HSE06 electron–phonon couplings with the band edges in our DFT code (144 atoms): 198 s on one H100.", "DD-r²SCAN in our DFT code: both charges' relaxations, the points of both curves, and the searches for lower electronic states (144 atoms): 383 s on one H100.", "DD-r²SCAN relaxation of the perfect supercell, and band edges in the primitive cell, in our DFT code (144 atoms): 24 s on one H200.", "HISS in our DFT code: both charges' relaxations, the points of both curves, and the searches for lower electronic states (144 atoms): 448 s on one H100.", "HISS relaxation of the perfect supercell, and band edges in the primitive cell, in our DFT code (144 atoms): 33 s on one H200.", "r²SCAN in our DFT code: both charges' relaxations, the points of both curves, and the searches for lower electronic states (144 atoms): 1,151 s on 32 vCPUs (AMD EPYC).", "r²SCAN relaxation of the perfect supercell, and band edges in the primitive cell, in our DFT code (144 atoms): 12 s on 32 vCPUs (AMD EPYC)."]}